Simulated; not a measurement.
{"formula": "CsAc2F7", "space_group": "Cmmm", "property": "Bader charges", "method": {"name": "r²SCAN, with Bader's analysis of the density", "program": "our DFT code", "known_error": "In our tests on over 100 crystals, our DFT code's and VASP's mean charges of an element differed by 0.01 e in the median, and by about 0.3 e at most, in perchlorates, where our DFT code's match a calculation with all the electrons."}, "notes": ["A Bader charge is not an oxidation state: in a salt it's usually smaller, and in an alloy it also counts how the atoms share the space.", "Our own script averages the atoms' charges, and gives any maximum of the density on a bond between two like atoms of a non-metal or metalloid to those atoms.", "The values leave out spin–orbit coupling.", "The remaining notes are on the crystal's structure and ground state.", "The gap of a halide in r²SCAN is typically 25 to 35% too narrow, by our tests.", "With spin–orbit coupling a gap in r²SCAN is usually too narrow, so it needn't be nearer the real one than the gap without."], "structure": {"cell": {"a": 7.813, "b": 12.426, "c": 4.799}, "sites": [["Cs", "2a", 0, 0, 0], ["Ac", "4j", 0, 0.3051, 0.5], ["F", "2c", 0.5, 0, 0.5], ["F", "4i", 0, 0.2751, 0], ["F", "8q", 0.1908, 0.1446, 0.5]], "relaxed_in": "r²SCAN", "starting_structure": "a calculated one, made by putting other elements into a structure from the Materials Project or the Crystallography Open Database and relaxing it with the learned potential PET-OMat"}, "values": {"mean_charges_e": {"Cs": 0.94, "Ac": 2.48, "F": -0.84}, "mean_basin_volumes_Å3": {"Cs": 39.3, "Ac": 22.1, "F": 18.7}}, "ground_state": {"method": "r²SCAN", "program": "our DFT code", "energy_above_hull_meV_per_atom": 110, "magnetic_order": "none"}, "notes_on_the_results": {"notes": ["The basins leave out 8% of the cell, where the density is under 0.001 electrons per bohr³."]}, "run_times": {"this_property": ["Our DFT code, r²SCAN single point with Bader charges (10 atoms, 150 k-points): 38 s on 4 vCPUs (Intel Xeon)."]}}